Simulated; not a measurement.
{"material": "Ba₀.₅Sr₀.₅HfO₃/PbHfO₃ on PbHfO₃(001)", "family": "junctions of perovskite oxides", "design": {"substrate": "PbHfO3", "face": "001", "first": "Ba0.5Sr0.5HfO3", "second": "PbHfO3"}, "junction": "Ba₀.₅Sr₀.₅HfO₃/PbHfO₃ on PbHfO₃(001)", "structure": "perovskite", "substrate": "PbHfO₃", "face": "(001)", "method": {"program": "dft", "version": "0.2.0 for most permittivities and relaxations of superlattices", "settings": "PAW at 520 eV. Each layer is relaxed in r²SCAN as a strained bulk crystal. Its band edges are those of a dielectric-dependent hybrid, which is PBE0 with its share of exact exchange set once to the inverse of the layer's electronic permittivity in r²SCAN. r²SCAN adds the shifts from a finer k-mesh and from spin–orbit coupling. The potentials at the atoms of an r²SCAN superlattice line up the two layers, whose middles are held while the interfaces relax, and the barriers are the mean of its two interfaces'."}, "check_against_measurements": {"summary": "The barrier for holes was compared with five measured junctions (Schafranek et al., 2011; Treske et al., 2015; Baniecki et al., 2017; Kim et al., 2019; Hoffmann et al., 2026), which are too few for a verdict. Two of the five are photoemission values that their authors think 0.3 and 0.4 eV too small, and two more junctions were left out since laboratories disagree. Its mean error was 0.58 eV in a value, more than the measured values' mean size of 0.34 eV, and 0.43 eV in a change between two junctions, which beats predicting no change (0.73 eV) only through one of the five. Two barriers calculated as 1.1 eV were measured as 0.16 and 0.30 eV, and one calculated as −0.54 eV as 0.15 eV. HSE06, which hadn't been chosen beforehand, did better on the same five, with 0.37 eV in a value and 0.16 eV in a change. The barrier for electrons did worse than predicting no change, with a mean error of 1.2 eV on six junctions, whose values were derived from valence offsets and gaps, or from tunnelling fits that their authors call underestimates (Kim et al., 2017 and 2019; Cho et al., 2021). Alloys and the gaps are unchecked.", "properties": {"barrier for holes": {"bar": "missed, with too few cases, an error in a change of 0.43 eV, against a bar of 0.35 and 0.73 for predicting no change, and an error in a value of 0.58 eV, against a bar of 0.17", "least_change_taken_as_resolved": "0.75 eV"}}, "failed": {"barrier for electrons": "an error in a change of 0.83 eV, against a bar of 0.13 and 0.27 for predicting no change"}}, "warnings": "An alloy is one small ordered cell, the interfaces are undoped, and the atoms don't vibrate. Whether a layer could be grown, or would relax its strain, separate or take another structure, is untested. Each bulk layer keeps a centre of inversion, so a ferroelectric is calculated unpolarised. The superlattice's free planes can polarise. In five junctions with a titanate, barring their moves in the plane changed the r²SCAN line-up by up to 0.05 eV. Relaxed in the DFT code's r²SCAN, eleven alloys' lattice constants lay from 0.1% below to 0.8% above the interpolated ones, so an alloy's strains can be out by that much. Two B cations in equal amounts are in rock-salt order, whose gap may be far from a random alloy's. The layers share an AO plane at one interface and a BO₂ plane at the other, and the barriers are the mean of the two. Those planes leave no charge even where the cations' valences differ, so any electron gas is left out.", "definitions": "The barrier for electrons is the second layer's conduction edge less the first's, and that for holes is the first's valence edge less the second's. Of the four methods, the last is the result, and the only one that the check against measurements speaks of. The substrate only sets the lattice in the plane. Strain is positive under tension, against a lattice that in an alloy is interpolated linearly between calculated ones.", "barriers_from_the_first_layer_into_the_second_eV": {"r²SCAN": {"electrons": -0.717, "holes": -0.57}, "HSE06": {"electrons": -0.871, "holes": -0.849}, "dielectric-dependent hybrid": {"electrons": -1.057, "holes": -1.151}, "that hybrid with spin–orbit coupling": {"electrons": -1.373, "holes": -1.127}}, "calculated_alignment": "straddling (type I)", "layers": [{"material": "Ba₀.₅Sr₀.₅HfO₃", "is_an_ordered_model_of_an_alloy": true, "strains_along_the_cell_vectors_in_the_plane_percent": [-0.51, -0.51], "principal_strains_in_the_plane_percent": [-0.51, -0.51], "strain_along_the_growth_percent": 0.41, "mean_bonds_A": {"Hf–O": 2.079}, "mean_B_O_B_angles_degrees": {"in the plane": 166.3, "across the plane": 164.9}, "electronic_permittivity_r2scan": 4.22, "share_of_exact_exchange": 0.237, "orbitals_of_the_edges_r2scan": {"valence": {"O 2p": 0.997}, "conduction": {"O 2p": 0.017, "Hf 5d": 0.983}}, "gap_eV": {"r²SCAN": 4.411, "HSE06": 5.416, "dielectric-dependent hybrid": 6.051, "that hybrid with spin–orbit coupling": 5.985}, "structure_before_relaxing_A": {"symbols": ["O", "O", "O", "O", "O", "O", "O", "O", "O", "O", "O", "O", "Hf", "Hf", "Hf", "Hf", "Ba", "Sr", "Ba", "Sr"], "cell": [[5.814, 0.0, 0.0], [0.0, 5.814, 0.0], [0.0, 0.0, 8.289559]], "positions": [[1.30815, 1.59885, -0.207256], [4.21515, 1.30815, 0.207256], [1.59885, 4.50585, -0.207256], [4.50585, 4.21515, 0.207256], [0.290677, 0.0, 2.07239], [2.616323, 2.907, 2.07239], [1.30815, 1.59885, 4.352035], [4.21515, 1.30815, 3.937524], [1.59885, 4.50585, 4.352035], [4.50585, 4.21515, 3.937524], [-0.290677, 0.0, 6.217169], [3.197677, 2.907, 6.217169], [0.0, 0.0, 0.0], [2.907, 2.907, 0.0], [0.0, 0.0, 4.144779], [2.907, 2.907, 4.144779], [2.907, 0.0, 2.07239], [0.0, 2.907, 2.07239], [2.907, 0.0, 6.217169], [0.0, 2.907, 6.217169]]}, "structure_after_relaxing_A": {"symbols": ["O", "O", "O", "O", "O", "O", "O", "O", "O", "O", "O", "O", "Hf", "Hf", "Hf", "Hf", "Ba", "Sr", "Ba", "Sr"], "cell": [[5.814, 0.0, 0.0], [0.0, 5.814, 0.0], [0.0, 0.0, 8.298261]], "positions": [[1.309574, 1.597458, 8.028744], [4.24921, 1.342196, 0.001439], [1.56479, 4.471804, 8.296822], [4.504426, 4.216542, 0.269517], [0.15341, 0.228427, 2.074565], [2.677081, 2.755313, 2.074565], [1.309574, 1.597458, 4.418647], [4.24921, 1.342196, 4.147691], [1.56479, 4.471804, 4.15057], [4.504426, 4.216542, 3.879614], [5.66059, -0.228427, 6.223696], [3.136919, 3.058687, 6.223696], [-0.0, 0.0, -0.0], [2.907, 2.907, -0.0], [-0.0, 0.0, 4.14913], [2.907, 2.907, 4.14913], [2.939529, -0.033058, 2.074565], [0.041257, 2.865388, 2.074565], [2.874471, 0.033058, 6.223696], [-0.041257, 2.948612, 6.223696]]}}, {"material": "PbHfO₃", "is_an_ordered_model_of_an_alloy": false, "strains_along_the_cell_vectors_in_the_plane_percent": [0.0, 0.0], "principal_strains_in_the_plane_percent": [0.0, 0.0], "strain_along_the_growth_percent": -0.1, "mean_bonds_A": {"Hf–O": 2.089}, "mean_B_O_B_angles_degrees": {"in the plane": 159.4, "across the plane": 159.1}, "electronic_permittivity_r2scan": 5.77, "share_of_exact_exchange": 0.173, "orbitals_of_the_edges_r2scan": {"valence": {"O 2p": 0.765, "Pb 6s": 0.226}, "conduction": {"O 2s": 0.151, "O 2p": 0.065, "Hf 5s": 0.009, "Hf 6s": 0.007, "Hf 5d": 0.074, "Pb 6p": 0.692}}, "gap_eV": {"r²SCAN": 3.124, "HSE06": 3.696, "dielectric-dependent hybrid": 3.843, "that hybrid with spin–orbit coupling": 3.484}, "structure_before_relaxing_A": {"symbols": ["O", "O", "O", "O", "O", "O", "O", "O", "O", "O", "O", "O", "Hf", "Hf", "Hf", "Hf", "Pb", "Pb", "Pb", "Pb"], "cell": [[5.814, 0.0, 0.0], [0.0, 5.814, 0.0], [0.0, 0.0, 8.222]], "positions": [[1.30815, 1.59885, -0.205556], [4.21515, 1.30815, 0.205556], [1.59885, 4.50585, -0.205556], [4.50585, 4.21515, 0.205556], [0.290692, 0.0, 2.0555], [2.616308, 2.907, 2.0555], [1.30815, 1.59885, 4.316556], [4.21515, 1.30815, 3.905444], [1.59885, 4.50585, 4.316556], [4.50585, 4.21515, 3.905444], [-0.290692, 0.0, 6.1665], [3.197692, 2.907, 6.1665], [0.0, 0.0, 0.0], [2.907, 2.907, 0.0], [0.0, 0.0, 4.111], [2.907, 2.907, 4.111], [2.907, 0.0, 2.0555], [0.0, 2.907, 2.0555], [2.907, 0.0, 6.1665], [0.0, 2.907, 6.1665]]}, "structure_after_relaxing_A": {"symbols": ["O", "O", "O", "O", "O", "O", "O", "O", "O", "O", "O", "O", "Hf", "Hf", "Hf", "Hf", "Pb", "Pb", "Pb", "Pb"], "cell": [[5.814, 0.0, 0.0], [0.0, 5.814, 0.0], [0.0, 0.0, 8.213996]], "positions": [[1.283316, 1.622323, 7.927614], [4.190316, 1.284677, 0.286381], [1.623684, 4.529323, 7.927614], [4.530684, 4.191677, 0.286381], [0.377226, 0.03562, 2.053499], [2.529774, 2.94262, 2.053499], [1.283316, 1.622323, 4.393379], [4.190316, 1.284677, 3.820616], [1.623684, 4.529323, 4.393379], [4.530684, 4.191677, 3.820616], [5.436774, -0.03562, 6.160497], [3.284226, 2.87138, 6.160497], [0.0, -0.0, 0.0], [2.907, 2.907, 0.0], [0.0, -0.0, 4.106998], [2.907, 2.907, 4.106998], [2.946276, -0.061024, 2.053499], [-0.039276, 2.845976, 2.053499], [2.867724, 0.061024, 6.160497], [0.039276, 2.968024, 6.160497]]}}], "superlattice": {"thicknesses_A": {"Ba₀.₅Sr₀.₅HfO₃": 22.8, "PbHfO₃": 26.7}, "atoms_held": [1, 3, 6, 8, 11, 14, 17, 20, 23, 26, 29, 31, 34, 36, 39, 42, 45, 48, 51, 53, 56, 59, 63, 66, 70, 73, 76, 79, 82, 85, 89, 92, 95, 98, 102, 105, 108, 111, 115, 118], "structure_before_relaxing_A": {"symbols": ["O", "O", "O", "O", "O", "O", "O", "O", "O", "O", "O", "O", "O", "O", "O", "O", "O", "O", "O", "O", "O", "O", "O", "O", "O", "O", "O", "O", "O", "O", "O", "O", "O", "Hf", "Hf", "Hf", "Hf", "Hf", "Hf", "Hf", "Hf", "Hf", "Hf", "Hf", "Ba", "Ba", "Ba", "Sr", "Sr", "Sr", "Ba", "Ba", "Sr", "Sr", "Sr", "O", "O", "O", "O", "O", "O", "O", "O", "O", "O", "O", "O", "O", "O", "O", "O", "O", "O", "O", "O", "O", "O", "O", "O", "O", "O", "O", "O", "O", "O", "O", "O", "O", "O", "O", "O", "O", "O", "O", "Hf", "Hf", "Hf", "Hf", "Hf", "Hf", "Hf", "Hf", "Hf", "Hf", "Hf", "Hf", "Hf", "Pb", "Pb", "Pb", "Pb", "Pb", "Pb", "Pb", "Pb", "Pb", "Pb", "Pb", "Pb", "Pb"], "cell": [[5.814, 0.0, 0.0], [0.0, 5.814, 0.0], [0.0, 0.0, 49.515705]], "positions": [[1.309574, 1.597458, 49.246188], [1.309574, 1.597458, 8.028744], [1.309574, 1.597458, 16.327005], [4.24921, 1.342196, 8.2997], [4.24921, 1.342196, 16.597961], [1.56479, 4.471804, 49.514266], [1.56479, 4.471804, 8.296822], [1.56479, 4.471804, 16.595083], [4.504426, 4.216542, 8.567778], [4.504426, 4.216542, 16.866039], [0.15341, 0.228427, 2.074565], [0.15341, 0.228427, 10.372826], [0.15341, 0.228427, 18.671087], [2.677081, 2.755313, 2.074565], [2.677081, 2.755313, 10.372826], [2.677081, 2.755313, 18.671087], [1.309574, 1.597458, 4.418647], [1.309574, 1.597458, 12.716908], [1.309574, 1.597458, 21.015169], [4.24921, 1.342196, 4.147691], [4.24921, 1.342196, 12.445952], [4.24921, 1.342196, 20.744213], [1.56479, 4.471804, 4.15057], [1.56479, 4.471804, 12.448831], [1.56479, 4.471804, 20.747092], [4.504426, 4.216542, 3.879614], [4.504426, 4.216542, 12.177875], [4.504426, 4.216542, 20.476136], [5.66059, 5.585573, 6.223696], [5.66059, 5.585573, 14.521957], [3.136919, 3.058687, 6.223696], [3.136919, 3.058687, 14.521957], [3.136919, 3.058687, 22.820218], [0.0, 0.0, 0.0], [0.0, 0.0, 8.298261], [0.0, 0.0, 16.596522], [2.907, 2.907, 8.298261], [2.907, 2.907, 16.596522], [0.0, 0.0, 4.14913], [0.0, 0.0, 12.447391], [0.0, 0.0, 20.745652], [2.907, 2.907, 4.14913], [2.907, 2.907, 12.447391], [2.907, 2.907, 20.745652], [2.939529, 5.780942, 2.074565], [2.939529, 5.780942, 10.372826], [2.939529, 5.780942, 18.671087], [0.041257, 2.865388, 2.074565], [0.041257, 2.865388, 10.372826], [0.041257, 2.865388, 18.671087], [2.874471, 0.033058, 6.223696], [2.874471, 0.033058, 14.521957], [5.772743, 2.948612, 6.223696], [5.772743, 2.948612, 14.521957], [5.772743, 2.948612, 22.820218], [1.283316, 1.622323, 24.587335], [1.283316, 1.622323, 32.801331], [1.283316, 1.622323, 41.015327], [4.190316, 1.284677, 25.160098], [4.190316, 1.284677, 33.374094], [4.190316, 1.284677, 41.58809], [4.190316, 1.284677, 0.286381], [1.623684, 4.529323, 24.587335], [1.623684, 4.529323, 32.801331], [1.623684, 4.529323, 41.015327], [4.530684, 4.191677, 25.160098], [4.530684, 4.191677, 33.374094], [4.530684, 4.191677, 41.58809], [4.530684, 4.191677, 0.286381], [0.377226, 0.03562, 26.927216], [0.377226, 0.03562, 35.141212], [0.377226, 0.03562, 43.355208], [2.529774, 2.94262, 26.927216], [2.529774, 2.94262, 35.141212], [2.529774, 2.94262, 43.355208], [1.283316, 1.622323, 29.267096], [1.283316, 1.622323, 37.481092], [1.283316, 1.622323, 45.695088], [4.190316, 1.284677, 28.694333], [4.190316, 1.284677, 36.908329], [4.190316, 1.284677, 45.122325], [1.623684, 4.529323, 29.267096], [1.623684, 4.529323, 37.481092], [1.623684, 4.529323, 45.695088], [4.530684, 4.191677, 28.694333], [4.530684, 4.191677, 36.908329], [4.530684, 4.191677, 45.122325], [5.436774, 5.77838, 22.820218], [5.436774, 5.77838, 31.034214], [5.436774, 5.77838, 39.24821], [5.436774, 5.77838, 47.462206], [3.284226, 2.87138, 31.034214], [3.284226, 2.87138, 39.24821], [3.284226, 2.87138, 47.462206], [0.0, 0.0, 24.873717], [0.0, 0.0, 33.087713], [0.0, 0.0, 41.301709], [2.907, 2.907, 24.873717], [2.907, 2.907, 33.087713], [2.907, 2.907, 41.301709], [2.907, 2.907, 0.0], [0.0, 0.0, 28.980715], [0.0, 0.0, 37.194711], [0.0, 0.0, 45.408707], [2.907, 2.907, 28.980715], [2.907, 2.907, 37.194711], [2.907, 2.907, 45.408707], [2.946276, 5.752976, 26.927216], [2.946276, 5.752976, 35.141212], [2.946276, 5.752976, 43.355208], [5.774724, 2.845976, 26.927216], [5.774724, 2.845976, 35.141212], [5.774724, 2.845976, 43.355208], [2.867724, 0.061024, 22.820218], [2.867724, 0.061024, 31.034214], [2.867724, 0.061024, 39.24821], [2.867724, 0.061024, 47.462206], [0.039276, 2.968024, 31.034214], [0.039276, 2.968024, 39.24821], [0.039276, 2.968024, 47.462206]]}, "structure_after_relaxing_A": {"symbols": ["O", "O", "O", "O", "O", "O", "O", "O", "O", "O", "O", "O", "O", "O", "O", "O", "O", "O", "O", "O", "O", "O", "O", "O", "O", "O", "O", "O", "O", "O", "O", "O", "O", "Hf", "Hf", "Hf", "Hf", "Hf", "Hf", "Hf", "Hf", "Hf", "Hf", "Hf", "Ba", "Ba", "Ba", "Sr", "Sr", "Sr", "Ba", "Ba", "Sr", "Sr", "Sr", "O", "O", "O", "O", "O", "O", "O", "O", "O", "O", "O", "O", "O", "O", "O", "O", "O", "O", "O", "O", "O", "O", "O", "O", "O", "O", "O", "O", "O", "O", "O", "O", "O", "O", "O", "O", "O", "O", "O", "Hf", "Hf", "Hf", "Hf", "Hf", "Hf", "Hf", "Hf", "Hf", "Hf", "Hf", "Hf", "Hf", "Pb", "Pb", "Pb", "Pb", "Pb", "Pb", "Pb", "Pb", "Pb", "Pb", "Pb", "Pb", "Pb"], "cell": [[5.814, 0.0, 0.0], [0.0, 5.814, 0.0], [0.0, 0.0, 49.515705]], "positions": [[1.311572, 1.611295, 49.317369], [1.309574, 1.597458, 8.028744], [1.308748, 1.594157, 16.330662], [4.24921, 1.342196, 8.2997], [4.256392, 1.350977, 16.650824], [1.608568, 4.514382, 49.392941], [1.56479, 4.471804, 8.296822], [1.565842, 4.47328, 16.550689], [4.504426, 4.216542, 8.567778], [4.497307, 4.218026, 16.858965], [0.211737, 0.158305, 2.083331], [0.15341, 0.228427, 10.372826], [0.206442, 0.168577, 18.673117], [2.613652, 2.828557, 2.082379], [2.677081, 2.755313, 10.372826], [2.62471, 2.829419, 18.677447], [1.319883, 1.577338, 4.417118], [1.309574, 1.597458, 12.716908], [1.292543, 1.638375, 20.985373], [4.268703, 1.35954, 4.092479], [4.24921, 1.342196, 12.445952], [4.272939, 1.370029, 20.624367], [1.549727, 4.454956, 4.230968], [1.56479, 4.471804, 12.448831], [1.608076, 4.518039, 20.911937], [4.487645, 4.222989, 3.891257], [4.504426, 4.216542, 12.177875], [4.535331, 4.211474, 20.445961], [5.638856, 5.602099, 6.228714], [5.66059, 5.585573, 14.521957], [3.151746, 3.036861, 6.226532], [3.136919, 3.058687, 14.521957], [3.24232, 3.107298, 22.805768], [0.003616, -0.02784, 0.018931], [0.0, 0.0, 8.298261], [0.001493, -0.012426, 16.598693], [2.907, 2.907, 8.298261], [2.895619, 2.908395, 16.596513], [-0.00162, -0.017653, 4.156235], [0.0, 0.0, 12.447391], [-0.000347, 0.014024, 20.75071], [2.896063, 2.906791, 4.15529], [2.907, 2.907, 12.447391], [2.919443, 2.885895, 20.744251], [2.927581, 5.779308, 2.087136], [2.939529, 5.780942, 10.372826], [2.937435, 5.763269, 18.680715], [0.007526, 2.805431, 2.100619], [0.041257, 2.865388, 10.372826], [0.007362, 2.828626, 18.655832], [2.877827, 0.033577, 6.227428], [2.874471, 0.033058, 14.521957], [5.777206, 2.94749, 6.223206], [5.772743, 2.948612, 14.521957], [5.802755, 3.004702, 22.761682], [1.245455, 1.660753, 24.565685], [1.283316, 1.622323, 32.801331], [1.27661, 1.6256, 41.009038], [4.185741, 1.280599, 25.026621], [4.190316, 1.284677, 33.374094], [4.182219, 1.278458, 41.554266], [4.259528, 1.354201, 0.198497], [1.651709, 4.556285, 24.614741], [1.623684, 4.529323, 32.801331], [1.611846, 4.519411, 41.041951], [4.561012, 4.163725, 25.112306], [4.530684, 4.191677, 33.374094], [4.530596, 4.190841, 41.571169], [4.516065, 4.222165, 0.318646], [0.374717, -0.098443, 26.91291], [0.377226, 0.03562, 35.141212], [0.318574, 0.160528, 43.359369], [2.586661, 3.054068, 26.910048], [2.529774, 2.94262, 35.141212], [2.540215, 2.775251, 43.35386], [1.299893, 1.610921, 29.241699], [1.283316, 1.622323, 37.481092], [1.241472, 1.657019, 45.675986], [4.204692, 1.294126, 28.728498], [4.190316, 1.284677, 36.908329], [4.134857, 1.23931, 45.187605], [1.645123, 4.541531, 29.236264], [1.623684, 4.529323, 37.481092], [1.641916, 4.553625, 45.616094], [4.541563, 4.186292, 28.692614], [4.530684, 4.191677, 36.908329], [4.543405, 4.176384, 45.170733], [5.509236, 5.643526, 22.807809], [5.467553, 5.704647, 31.026359], [5.436774, 5.77838, 39.24821], [5.465198, 5.92919, 47.466226], [3.28446, 2.969757, 31.03029], [3.284226, 2.87138, 39.24821], [3.195802, 2.775875, 47.459604], [-0.000528, 0.026156, 24.851579], [0.0, 0.0, 33.087713], [-0.005354, -0.012337, 41.291882], [2.886318, 2.856677, 24.846674], [2.907, 2.907, 33.087713], [2.922474, 2.928833, 41.293895], [2.935418, 2.928232, 0.022313], [-0.014448, 0.0293, 28.972183], [0.0, 0.0, 37.194711], [0.015635, -0.04282, 45.410235], [2.907874, 2.871326, 28.982336], [2.907, 2.907, 37.194711], [2.914155, 2.954827, 45.406177], [2.863185, 5.592596, 26.908002], [2.946276, 5.752976, 35.141212], [2.960492, 5.921684, 43.363054], [5.737157, 3.004546, 26.897353], [5.774724, 2.845976, 35.141212], [5.85133, 2.745564, 43.358627], [2.896014, -0.162044, 22.810943], [2.845438, -0.034841, 31.015185], [2.867724, 0.061024, 39.24821], [2.972292, 0.214869, 47.446028], [0.015196, 3.021314, 31.024934], [0.039276, 2.968024, 39.24821], [0.07014, 2.751848, 47.512624]]}}, "run_times": ["r²SCAN relaxation of a strained layer in the DFT code, 4 runs (20 atoms): 59 to 140 s each on 16 vCPUs (AMD EPYC, Intel Xeon).", "r²SCAN bands and permittivity of a strained layer in the DFT code, 2 runs (20 atoms): 128 to 237 s each on 16 vCPUs (Intel Xeon).", "r²SCAN, HSE06, dielectric-dependent hybrid and spin–orbit levels of a strained layer in the DFT code, 2 runs (20 atoms): 195 to 466 s each on 16 vCPUs (AMD EPYC, Intel Xeon).", "r²SCAN relaxation of the superlattice (120 atoms): 981 s on 16 vCPUs (Intel Xeon)."]}